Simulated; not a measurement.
{"formula": "RhIrCuGa", "space_group": "F-43m", "property": "Bader charges", "method": {"name": "r²SCAN, with Bader's analysis of the density", "program": "our DFT code", "known_error": "In our tests on over 100 crystals, our DFT code's and VASP's mean charges of an element differed by 0.01 e in the median, and by about 0.3 e at most, in perchlorates, where our DFT code's match a calculation with all the electrons."}, "notes": ["A Bader charge is not an oxidation state: in a salt it's usually smaller, and in an alloy it also counts how the atoms share the space.", "Our own script averages the atoms' charges, and gives any maximum of the density on a bond between two like atoms of a non-metal or metalloid to those atoms.", "Electrons between the atoms, as in an electride, count as an atom's unless the density has a maximum there.", "The values leave out spin–orbit coupling."], "values": {"mean_charges_e": {"Rh": -0.33, "Ir": -0.74, "Cu": 0.31, "Ga": 0.76}, "mean_basin_volumes_Å3": {"Rh": 15.1, "Ir": 17.7, "Cu": 9.9, "Ga": 10.1}}, "structure": {"cell": {"a": 5.955}, "sites": [["Rh", "4a", 0, 0, 0], ["Ir", "4b", 0.5, 0.5, 0.5], ["Cu", "4c", 0.25, 0.25, 0.25], ["Ga", "4d", 0.75, 0.75, 0.75]], "relaxed_in": "r²SCAN", "starting_structure": "a calculated one from the Alexandria database"}, "ground_state": {"method": "r²SCAN", "program": "our DFT code", "energy_above_hull_meV_per_atom": 86, "magnetic_order": "none"}, "run_times": {"this_property": ["Our DFT code, r²SCAN single point with Bader charges (4 atoms, 16×16×16 k-mesh): 26 s on 4 vCPUs (Intel Xeon)."]}}